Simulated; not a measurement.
{"material": "amorphous Ta₆₄Si₃₀Te₆ oxide", "nominal_atomic_percent": {"O": 69.88, "Si": 9.04, "Ta": 19.28, "Te": 1.81}, "how_its_cells_were_made": "The learned potential PET-MAD-S 1.6 cooled 6 melts of about 100 atoms (starting temperature 3900 to 4500 K) at 87 to 98 K/ps, with its pressure corrected to DFT's, to 45% of their starting temperature, and then to 300 K in a few ps. VASP, in r²SCAN+rVV10 without spin, then relaxed each glass's atoms and volume at 0 K. Springs kept the hot anions from pairing. So fast a quench leaves more disorder than a real glass has, and the composition may really crystallise or unmix.", "cell": "Number 2 of 6. One cell's values scatter about the glass's.", "atoms_in_the_cell": {"O": 72, "Si": 9, "Ta": 20, "Te": 2}, "structure": {"method": "A learned potential's quench, last relaxed in r²SCAN+rVV10 by our DFT code.", "cubic_cell_side_angstrom": 11.167, "positions_angstrom": {"O": [[0.42, 10.49, 2.36], [5.81, 9.75, 9.14], [10.67, 5.96, 4.02], [10.31, 0.44, 0.32], [1.47, 6.9, 1.3], [0.77, 3.71, 4.77], [2.57, 7.82, 5.5], [0.89, 7.53, 8.48], [1.67, 0.31, 4.63], [8.81, 10.55, 3.91], [0.36, 9.26, 4.69], [2.78, 9.13, 0.69], [8.48, 9.75, 6.8], [4.01, 10.21, 5.53], [0.29, 2.96, 0.75], [4.19, 1.94, 11.07], [4.82, 6.67, 5.14], [8.11, 3.93, 8.68], [8.25, 1.11, 6.07], [5.16, 4.58, 3.79], [1.8, 4.77, 10.81], [6.12, 1.25, 9.39], [2.15, 2.14, 2.79], [8.33, 2.98, 0.08], [3.64, 2.92, 5.12], [10.33, 7.79, 6.54], [5.21, 6.2, 8.44], [5.2, 8.67, 3.45], [7.29, 7.56, 7.89], [3.86, 6.75, 10.52], [10.01, 5.81, 8.07], [9.26, 8.13, 10.73], [1.47, 2.57, 9.47], [4.03, 2.7, 8.63], [3.23, 8.78, 9.3], [8.13, 2.01, 2.76], [6.59, 3.81, 1.69], [3.92, 10.94, 2.45], [8.1, 10.2, 0.4], [4.78, 2.32, 2.64], [9.78, 1.8, 8.32], [6.22, 2.45, 4.94], [2.52, 8.81, 3.18], [5.44, 4.54, 6.42], [10.64, 0.22, 6.06], [7.89, 5.54, 10.78], [1.65, 9.78, 7.16], [5.39, 9.97, 0.5], [3.95, 0.17, 7.83], [6.71, 8.43, 5.46], [6.0, 3.76, 10.15], [7.66, 6.07, 5.97], [1.92, 0.72, 0.72], [6.32, 7.66, 10.76], [10.57, 10.15, 8.72], [10.81, 1.47, 3.37], [10.56, 4.04, 9.76], [1.79, 1.88, 6.72], [8.31, 10.89, 9.29], [2.19, 5.73, 3.95], [4.0, 7.06, 2.02], [6.38, 10.91, 4.0], [1.85, 0.01, 9.33], [4.84, 8.36, 7.32], [6.62, 1.16, 0.79], [8.77, 7.85, 4.23], [0.43, 9.25, 10.92], [7.32, 8.34, 2.03], [3.97, 4.48, 1.42], [8.86, 6.3, 2.02], [10.65, 8.09, 2.41], [0.85, 5.79, 6.33]], "Si": [[7.44, 2.44, 1.34], [5.13, 3.65, 5.14], [7.6, 4.06, 10.24], [0.77, 3.58, 10.49], [0.01, 6.72, 7.4], [5.12, 2.46, 9.8], [5.13, 3.87, 2.35], [0.8, 5.35, 4.77], [9.74, 7.0, 3.18]], "Ta": [[5.02, 7.85, 9.33], [7.49, 1.18, 4.38], [2.95, 5.91, 0.65], [7.96, 7.2, 0.5], [9.41, 0.16, 7.49], [5.95, 6.44, 6.66], [0.33, 1.26, 1.56], [1.09, 8.78, 1.59], [10.7, 10.84, 4.22], [1.94, 2.22, 4.79], [8.44, 7.88, 6.45], [9.69, 10.06, 10.51], [4.3, 9.18, 1.78], [1.49, 9.31, 9.06], [2.17, 9.65, 5.41], [6.68, 10.94, 10.52], [3.48, 7.14, 3.98], [3.52, 1.35, 1.6], [7.14, 9.09, 3.74], [2.58, 1.47, 8.36]], "Te": [[9.86, 3.82, 8.02], [5.26, 10.24, 7.03]]}}, "density": {"method": "The volume that VASP's r²SCAN+rVV10 gave after the learned potential's quench.", "known_error": "It was 4% from the measured density (root mean square) in 45 oxide glasses and dense films.", "g_per_cm3": 6.3}, "thermal_conductivity": {"method": "Calculated by the harmonic theory of Allen and Feldman, in r²SCAN+rVV10 without spin, by our plane-wave PAW DFT code. That relaxed the cell's atoms again at its volume, to 0.003 eV/Å, and found its force constants by perturbation theory, at 500 eV and Γ. They were interpolated to 4×4×4 wavevectors, with the long-ranged forces of the Born charges. A mode's diffusivity sums its couplings to the others by the heat flux, and we gave that sum's delta function a Gaussian's standard deviation of 1.2 meV, which is four spacings of the lower half of the modes. The modes have Bose–Einstein statistics, and the structure is frozen at every temperature. Anharmonicity, the long free paths of sound waves, any electrons' heat and a film's interfaces are left out.", "known_error": "It usually reads low, and it failed its check on films. For about 55 bulk oxide glasses at room temperature, it gave a median 0.8 of the measured value, and 0.65 to 1.1 for eight in ten. About a quarter of those were measured as diffusivities, which we multiplied by our own heat capacities. For 19 oxide and nitride films the median was 0.8 too, but that range was 0.5 to 1.6, and it predicted the changes between one laboratory's films no better than assuming none. In–Zn and In–Ga–Zn oxides read 0.45 to 0.75, and no oxide of Hf or Zr could be checked. Other temperatures are nearly unchecked, and the cold values can be much lower still, as Si₃N₄'s was at 100 K.", "cautions": ["Some of these results are doubtful; see the notes after them."], "at_300_k_w_per_m_k": 0.681, "along_x_y_and_z_at_300_k_w_per_m_k": [0.664, 0.696, 0.683], "by_temperature_w_per_m_k": {"100 K": 0.357, "150 K": 0.479, "200 K": 0.567, "250 K": 0.632, "300 K": 0.681, "400 K": 0.748, "500 K": 0.79, "600 K": 0.816}, "notes_on_the_results": {"cautions": ["In this cell, some interpolated modes away from Γ are imaginary, and are left out."]}}, "dielectric_response": {"method": "Perturbation theory in r²SCAN+rVV10 by our DFT code, on a shifted 2×2×2 mesh, with the ions' part from the harmonic modes at Γ. One soft mode can dominate that part in a cell.", "known_error": "These weren't themselves checked against measurements. In 356 oxide cells both constants were a median 2% above those of a method in VASP, whose static constant erred by about 25% against measured oxides. That one was 1.6 to 1.8 times too high for five of nine films with much La or Zr, and only 0.4 to 0.6 of the four highest measured constants, those of Nb₂O₅, SrTa₂O₆, LaLuO₃ and a bismuth borate.", "electronic_dielectric_constant": 3.81, "static_dielectric_constant": 17.2, "mean_born_charges_e": {"O": -2.27, "Si": 4.02, "Ta": 5.93, "Te": 4.35}}, "run_times": ["r²SCAN+rVV10 relaxation, perturbation theory with a field and Allen–Feldman sums in our DFT code (103 atoms): 629 s on 16 vCPUs (AMD EPYC)."]}